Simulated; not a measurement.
{"material": "amorphous W₆₀Zr₂₄B₁₆", "family": "amorphous metals", "design": {"base": "W", "second": "Zr", "second_percent": 24, "third": "B", "third_percent": 16, "fourth": null, "fourth_percent": 0}, "nominal_atomic_percent": {"B": 16.0, "W": 60.0, "Zr": 24.0}, "method": "One cell of this glass, which learned potentials quenched from the melt and DFT then relaxed. One cell's values scatter about the glass's. So fast a quench leaves more disorder than a real glass has, and the composition may really crystallise or unmix. VASP then calculated the cells in r²SCAN at one k-point, without spin. A cell counts as relaxed if no force is over 0.15 eV/Å. For the moduli, our DFT code relaxed the atoms of this cell further, to a tolerance of 0.01 eV/Å, in r²SCAN at one k-point, at VASP's volume and with spin treated as in VASP. No atom moved by more than 0.09 Å. Our DFT code then relaxed the atoms again under each of six strains, at ±1%. A cell gives no moduli if an atom then moves by over 0.15 Å. One k-point is coarse for a metal, so a finer mesh could move the moduli either way. The moduli are Voigt's averages, an upper bound. Neighbours are counted within the mean of their solid-angle shells (but within 0.4 Å of the sum of their covalent radii for a pair of B or P with B, Si, P or Ge), and their means are over the atoms. The mean bond length averages each kind of bond's median. The formation energy is from the elements' crystals and molecules, whose runs had their own cutoff and k-meshes, with no correction.", "check_against_measurements": {"summary": "Against measurements on amorphous metals, this method's mean error, and its root-mean-square error in a change, were: density 3% high and 9% (31 cases); Young's modulus 9% low and 17% (58 cases, and 2 with no value). Over amorphous materials of all sorts, they were 1% high and 2% for 50 bond lengths, and 1% high and 13% for 53 coordination numbers. No formation energy or thermal conductivity was compared. Magnetisations were compared almost only for alloys rich in Fe, Co and Ni. The spins start parallel, so a dilute alloy can keep a moment here and really be no ferromagnet, as Co₄₅Y₅₅ did, with 0.12 T. Moduli for which DFT relaxed the atoms under strain, as here, weren't compared with measurements. In those that were, a learned potential proposed how the atoms shift, which relaxes them less fully, and so gives stiffer values. So this record's method is probably further below measured moduli, on average, than that comparison shows.", "properties": {"density": {"bar": "missed, with an error in a change of 9%, against a bar of 5.5% and 80% for predicting no change", "least_change_taken_as_resolved": "10%"}, "Young's modulus": {"bar": "unchecked", "least_change_taken_as_resolved": "22%"}}}, "atoms_in_the_cell": {"B": 16, "W": 60, "Zr": 24}, "density_g_per_cm3": 13.573, "youngs_modulus_gpa": 156.974, "mean_coordination": 12.22, "mean_bond_length_angstrom": 2.864, "formation_energy_ev_per_atom": 0.13, "bulk_modulus_gpa": 194.192, "shear_modulus_gpa": 57.488, "failures": [], "structure_from_the_learned_potential": {"cubic_cell_side_angstrom": 11.781, "positions_angstrom": {"B": [[11.018, 3.628, 11.06], [1.246, 3.143, 3.052], [4.689, 6.144, 1.493], [0.689, 0.322, 9.655], [5.282, 3.78, 8.054], [5.246, 10.319, 2.568], [2.927, 0.598, 1.85], [11.237, 3.431, 3.377], [6.365, 7.268, 5.63], [4.635, 11.274, 9.435], [2.333, 4.692, 9.428], [8.306, 3.042, 4.677], [8.097, 1.102, 4.74], [3.183, 7.728, 9.366], [3.181, 7.107, 5.217], [5.934, 6.426, 0.305]], "W": [[1.047, 10.801, 7.813], [10.306, 0.098, 1.162], [5.2, 0.798, 1.979], [10.696, 9.034, 4.328], [1.436, 7.678, 11.334], [6.883, 10.997, 8.932], [8.193, 1.489, 8.992], [5.386, 1.563, 8.713], [5.224, 8.941, 9.142], [0.258, 5.434, 10.007], [11.412, 2.646, 1.253], [4.054, 7.726, 11.544], [1.169, 0.305, 0.184], [6.822, 0.663, 6.572], [5.154, 6.276, 3.856], [6.82, 3.629, 9.724], [4.4, 7.779, 7.003], [6.483, 11.292, 4.296], [3.22, 4.574, 2.398], [10.704, 1.349, 10.565], [10.21, 11.677, 8.413], [0.343, 1.754, 7.838], [9.317, 10.971, 3.351], [3.759, 0.852, 11.359], [9.831, 6.643, 3.442], [11.024, 9.131, 6.99], [4.612, 2.078, 6.211], [4.034, 3.26, 10.254], [0.432, 5.238, 2.989], [0.532, 4.346, 7.518], [9.539, 1.925, 6.451], [3.212, 2.136, 3.614], [5.714, 8.212, 1.876], [10.083, 4.442, 5.295], [7.723, 1.526, 2.486], [8.511, 11.33, 11.062], [2.289, 2.592, 1.051], [7.563, 5.419, 4.855], [6.604, 9.281, 6.622], [5.03, 5.233, 6.347], [6.395, 1.23, 11.338], [7.506, 8.463, 3.894], [10.7, 7.525, 10.66], [7.399, 6.063, 2.013], [0.494, 2.769, 5.258], [1.21, 2.77, 10.247], [3.765, 11.433, 3.993], [8.851, 7.575, 5.907], [2.817, 0.877, 8.779], [3.013, 3.386, 7.762], [7.263, 3.368, 6.835], [7.366, 10.742, 1.66], [2.393, 6.201, 7.513], [11.418, 11.709, 5.661], [1.006, 8.111, 8.578], [4.685, 8.934, 4.411], [2.677, 5.23, 11.643], [2.181, 0.819, 5.923], [10.077, 1.696, 3.815], [9.005, 4.083, 2.717]], "Zr": [[1.862, 9.487, 5.206], [5.894, 3.298, 3.926], [0.105, 8.87, 1.847], [9.813, 3.643, 8.931], [5.382, 10.373, 11.636], [4.239, 10.838, 6.994], [11.289, 10.1, 10.566], [2.97, 9.973, 1.556], [2.612, 10.084, 10.091], [7.104, 8.287, 11.074], [7.116, 6.291, 7.851], [10.296, 6.354, 7.853], [8.847, 10.676, 6.076], [2.71, 4.593, 5.048], [0.362, 6.765, 5.364], [0.856, 0.288, 3.111], [2.632, 7.222, 2.686], [5.631, 3.908, 0.808], [8.166, 5.722, 10.86], [8.698, 2.843, 0.082], [4.784, 5.831, 9.568], [8.786, 8.886, 8.763], [10.681, 5.624, 0.792], [9.144, 8.596, 1.319]]}}, "structure_relaxed_by_dft": {"cubic_cell_side_angstrom": 11.789, "positions_angstrom": {"B": [[10.964, 3.477, 11.028], [1.077, 3.218, 2.753], [4.444, 6.121, 1.775], [0.736, 0.321, 9.705], [5.186, 3.703, 8.225], [5.427, 10.331, 2.561], [2.949, 0.598, 1.927], [11.16, 3.313, 3.006], [6.332, 7.304, 5.627], [4.611, 11.193, 9.532], [2.472, 4.78, 9.859], [8.332, 3.326, 4.667], [7.758, 1.696, 4.902], [3.316, 7.861, 9.093], [3.128, 7.497, 4.835], [5.363, 6.145, 0.331]], "W": [[1.037, 11.027, 7.749], [10.361, 11.687, 1.037], [5.184, 0.774, 1.945], [10.868, 9.032, 4.242], [1.618, 6.984, 10.431], [6.834, 11.081, 8.827], [8.098, 1.555, 8.966], [5.384, 1.515, 8.787], [5.303, 8.857, 9.022], [0.289, 4.726, 9.578], [11.364, 2.326, 1.111], [3.963, 7.761, 11.572], [1.196, 0.131, 0.181], [6.576, 0.663, 6.504], [4.961, 6.38, 3.964], [6.822, 3.801, 9.82], [4.192, 7.567, 6.821], [6.674, 11.408, 4.176], [2.883, 4.715, 2.753], [10.676, 1.228, 10.49], [10.173, 0.026, 8.29], [0.32, 1.941, 7.903], [9.505, 10.901, 3.268], [3.85, 0.72, 11.411], [9.977, 6.731, 3.26], [10.963, 9.333, 6.94], [4.469, 2.176, 6.375], [4.16, 3.202, 10.414], [0.136, 5.097, 3.848], [0.149, 4.361, 6.88], [9.587, 2.122, 6.426], [3.072, 2.239, 3.663], [5.603, 8.136, 1.833], [9.71, 4.932, 5.797], [7.604, 1.512, 2.489], [8.533, 11.305, 10.914], [2.408, 2.563, 1.103], [7.503, 5.592, 4.714], [6.526, 9.253, 6.62], [5.174, 5.125, 6.482], [6.478, 1.227, 11.39], [7.446, 8.43, 3.791], [10.981, 7.39, 11.284], [7.22, 6.061, 2.008], [0.347, 2.613, 4.962], [1.353, 2.575, 10.519], [3.965, 11.634, 4.118], [8.971, 7.65, 5.893], [2.827, 0.9, 8.884], [2.839, 3.472, 8.065], [7.207, 3.32, 6.773], [7.517, 10.865, 1.665], [2.198, 6.057, 7.914], [11.367, 0.016, 5.611], [1.505, 8.545, 7.939], [4.757, 9.084, 4.404], [3.092, 5.156, 0.212], [2.147, 0.995, 5.975], [9.874, 1.689, 3.801], [9.162, 4.307, 2.741]], "Zr": [[1.894, 9.681, 5.072], [5.809, 3.304, 4.048], [0.217, 9.231, 1.425], [9.571, 3.762, 8.817], [5.694, 10.15, 11.532], [4.046, 10.767, 7.123], [11.246, 9.89, 10.208], [3.198, 10.048, 1.627], [2.582, 10.015, 10.175], [6.968, 7.355, 10.87], [7.303, 6.262, 7.821], [10.687, 6.774, 8.371], [8.774, 10.754, 5.983], [2.727, 4.835, 5.364], [0.467, 7.062, 5.64], [0.879, 0.244, 3.081], [2.245, 7.298, 2.629], [5.6, 3.765, 1.023], [9.192, 5.513, 11.383], [8.667, 2.724, 0.113], [4.646, 5.842, 9.49], [8.618, 9.011, 8.787], [0.197, 5.049, 0.93], [8.987, 8.609, 1.117]]}}, "run_times": ["tight r²SCAN relaxation in our DFT code, 6 runs (100 atoms): 24 to 69 s each on 16 vCPUs (AMD EPYC, Intel Xeon).", "r²SCAN relaxations in our DFT code at a strain of each sign, 20 runs (100 atoms): 53 to 200 s each on 16 vCPUs (AMD EPYC, Intel Xeon)."]}